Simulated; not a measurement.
{"formula": "C30H28N2O4", "space_group": "P-1", "property": "orbital make-up of the electronic states", "method": {"name": "r²SCAN+rVV10, with Löwdin's projections of the states", "program": "our DFT code", "known_error": "In our tests on 61 crystals, our DFT code and VASP agreed within 0.05 eV on a centre and 1 point on a share nine times in ten, but another choice of orbitals often changes a share by 10 to 60% of itself, and typically moves a centre by 0.1 eV, or by 0.3 for an early metal's d and 0.7 for a metal's p."}, "notes": ["Our DFT code projects the states on free atoms' orbitals, made orthogonal by Löwdin's method, and our own script averages over energy, so counts and shares are approximate.", "A shell's centre is the mean energy of the middle 80% of its filled states, over all its element's atoms, and its marks are the means around their 10% and 90% points. Its count includes its share of the bonds, so a formally empty shell has one too.", "Energies are from the valence-band top, and states are counted down to −12 eV. A shell may have gaps between its marks, so its centre is a mean and needn't be a level. Weight in a distant band can pull a mark far out, and the centre too.", "The shares of the highest filled and the lowest empty state are means over any states that are degenerate with them. Those within 0.3 eV can differ, since a flatter band nearby can outweigh that state.", "The rest of the states lies in shells that aren't named, such as most elements' outer s, or in no orbital, as between the atoms.", "The remaining notes are on the crystal's structure and ground state.", "In a crystal of molecules, the gap in r²SCAN+rVV10 was typically 35 to 45% narrower than by G₀W₀ in our tests."], "caution": "Some of these results are doubtful; see the notes after them.", "values": {"filled_shells": {"C 2p": {"electrons_per_atom": 2.8, "centre_eV": -4.51, "lower_mark_eV": -9.3, "upper_mark_eV": -1.1}, "H 1s": {"electrons_per_atom": 0.8, "centre_eV": -5.21, "lower_mark_eV": -11.1, "upper_mark_eV": -2.3}, "O 2p": {"electrons_per_atom": 4.6, "centre_eV": -3.28, "lower_mark_eV": -6.4, "upper_mark_eV": -0.7}, "N 2p": {"electrons_per_atom": 3.6, "centre_eV": -5.64, "lower_mark_eV": -11.1, "upper_mark_eV": -0.8}}, "shares_within_0.3_eV_of_the_valence_band_top_percent": {"C 2p": 90, "O 2p": 5, "H 1s": 2, "N 2p": 1, "the rest": 2}, "shares_within_0.3_eV_of_the_conduction_band_bottom_percent": {"C 2p": 71, "O 2p": 27, "the rest": 3}, "shares_of_the_highest_filled_state_percent": {"C 2p": 95, "H 1s": 3, "O 2p": 1, "the rest": 2}, "shares_of_the_lowest_empty_state_percent": {"C 2p": 71, "O 2p": 26, "the rest": 3}}, "structure": {"cell": {"a": 5.793, "b": 8.231, "c": 12.756, "alpha": 71.89, "beta": 83.07, "gamma": 80.05}, "sites": [["C", "2i", 0.0108, 0.345, 0.4816], ["C", "2i", 0.1079, 0.6383, 0.4197], ["C", "2i", 0.1152, 0.4764, 0.4041], ["C", "2i", 0.1164, 0.4451, 0.2151], ["C", "2i", 0.1414, 0.8329, 0.2222], ["C", "2i", 0.1577, 0.9516, 0.3763], ["C", "2i", 0.2224, 0.7881, 0.3395], ["C", "2i", 0.2664, 0.3336, 0.0458], ["C", "2i", 0.2884, 0.3587, 0.1462], ["C", "2i", 0.3148, 0.7936, 0.8426], ["C", "2i", 0.3347, 0.8189, 0.9442], ["C", "2i", 0.4559, 0.333, 0.3087], ["C", "2i", 0.459, 0.2434, 0.001], ["C", "2i", 0.4933, 0.2954, 0.2011], ["C", "2i", 0.4911, 0.7415, 0.3365], ["H", "2i", -0.0323, 0.9918, 0.3826], ["H", "2i", 0.0231, 0.2253, 0.4618], ["H", "2i", 0.0498, 0.149, 0.7776], ["H", "2i", 0.108, 0.3812, 0.0021], ["H", "2i", 0.2116, 0.7332, 0.183], ["H", "2i", 0.1558, 0.8418, 0.7993], ["H", "2i", 0.2055, 0.9525, 0.171], ["H", "2i", 0.1876, 0.8883, 0.9812], ["H", "2i", 0.2274, 0.9346, 0.4553], ["H", "2i", 0.2364, 0.0555, 0.3144], ["H", "2i", 0.4299, 0.1468, 0.7168], ["H", "2i", 0.4465, 0.2223, 0.9222], ["H", "2i", 0.4482, 0.2904, 0.5809], ["H", "2i", 0.4445, 0.367, 0.6961], ["O", "2i", 0.083, 0.4861, 0.8031], ["O", "2i", 0.4182, 0.7145, 0.6155], ["N", "2i", 0.2316, 0.433, 0.3085]], "relaxed_in": "r²SCAN+rVV10", "starting_structure": "a measured one from the Crystallography Open Database"}, "ground_state": {"method": "r²SCAN+rVV10", "program": "our DFT code", "energy_above_hull_meV_per_atom": 161, "magnetic_order": "none"}, "notes_on_the_results": {"notes": ["What a shell has below the lowest energy that is counted, as in the 2s bands of N, O and F, is left out, so its count can be short. That limit may run through a band here, so the marks and centres of H 1s and N 2p may depend on it."]}, "run_times": {"this_property": ["Our DFT code, r²SCAN+rVV10 single point with density of states (64 atoms, 60 k-points, 350-point k-mesh for the density of states): 2.3 min on 16 vCPUs (AMD EPYC)."]}}